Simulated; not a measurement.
{"formula": "CaRuGa", "space_group": "P4/nmm", "property": "Mössbauer parameters", "of": {"nucleus": "99Ru"}, "method": {"name": "r²SCAN", "program": "dft", "known_error": "In our tests its isomer shifts missed 11 measured ones by 0.06 mm/s on average, of a range of 1.9."}, "notes": ["The parameters are for atoms at rest. Velocities are for the γ ray of 89.4 keV. The coupling is eQVzz, for the excited level's tabulated quadrupole moment Q of +231 mb (Stone, IAEA, INDC(NDS)-0833, 2021).", "The isomer shift is against Ru metal, from the density at the nucleus by a straight line that is fitted to the measured shifts of 11 sites. Four of those are complex ions, which we calculated in salts of our own choice. We haven't compared this nucleus's calculated couplings with measured ones."], "values": {"sites": {"Ru": {"isomer_shift_mm_per_s": -0.52, "quadrupole_coupling_mm_per_s": 0.74, "Vzz_1e21_V_per_m2": 9.61, "asymmetry": 0, "Vzz_axis": "along c"}}}, "structure": {"origin_choice": 2, "cell": {"a": 4.498, "c": 6.352}, "sites": [["Ca", "2c", 0.25, 0.25, 0.3115], ["Ru", "2a", 0.75, 0.25, 0], ["Ga", "2c", 0.25, 0.25, 0.8359]], "relaxed_in": "r²SCAN", "starting_structure": "a calculated one from the Open Quantum Materials Database"}, "ground_state": {"method": "r²SCAN", "program": "dft", "energy_above_hull_meV_per_atom": 2, "magnetic_order": "none"}, "notes_on_the_results": {"notes": ["By Löwdin's projections, Ru's d orbitals hold 7.60 electrons, and dxy + dx²−y² − (dxz + dyz)/2 − dz² is −0.18, with z along the axis of Vzz. These counts move charge from anions to cations, so they compare only between sites with like neighbours, and to about 0.03 electron. A positive imbalance makes Vzz more positive, but uneven p orbitals, which aren't counted, often outweigh it."]}, "run_times": {"this_property": ["r²SCAN single point with electric field gradients (6 atoms, 2,916 k-points): 11 s on 16 vCPUs (AMD EPYC).", "r²SCAN single point with electric field gradients (6 atoms, 1,372 k-points): 16 s on 4 vCPUs (AMD EPYC).", "r²SCAN single point (6 atoms, 720 k-points): 17 s on 4 vCPUs (AMD EPYC).", "Together these used 5.1 vCPU-minutes."]}}